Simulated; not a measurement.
{"property": "capture of carriers at a defect's level", "host": "4H-SiC", "formula": "SiC", "space_group": "P6_3mc", "defect": "S on a site of C next to a vacancy of Si", "symbol": "S_C–v_Si", "level": "(+1/0)", "lies_on": "the hexagonal site of Si and the quasi-cubic site of C", "series": ["Capture at the levels of S_C–v_Si in 4H-SiC", "Capture at the (+1/0) level of S_C in 4H-SiC, alone and with a neighbouring defect", "Capture at the (+1/0) level of v_Si in 4H-SiC, alone and with a neighbouring defect"], "method": "Every value is calculated by DFT, and not measured, in our plane-wave PAW DFT code. Each is under its method's name: the screened hybrid HSE06; DD-r²SCAN, which is r²SCAN with a share of 1/ε∞ = 0.151 of unscreened exact exchange; the middle-range hybrid HISS; or plain r²SCAN, whose gap is too narrow. The cell has 160 sites, on r²SCAN's lattice, with a shifted 2×2×2 k-mesh and smooth cutoffs centred on 390 eV (HSE06, DD-r²SCAN, HISS and r²SCAN). Each charge's start came from a search of many sites, shapes and spins in r²SCAN and HSE06, on an earlier build. HSE06 relaxed those starts. To find two states that a downhill path joins, one charge's structure is then given the other charge and relaxed. Each method relaxed both states at those spins, and followed each along the line through the minima, with closed shells kept unpolarised. Lower electronic states were searched for at both minima's structures, and not at the other points. The points take a looser SCF tolerance than the default, which moved a test's energy by under 0.2 meV. Where the carrier leaves its orbital on the defect, the difference of the two curves is extended as a straight line. Levels have Kumagai and Oba's correction (Phys. Rev. B 89, 195205), and count from that method's own band edges. The ions beyond the cell are added, as a second vibration that a point charge displaces, to the relaxation energies, Huang–Rhys factors, light, barriers and cross-sections. Cross-sections follow Alkauskas, Yan and Van de Walle (Phys. Rev. B 90, 075202), on each method's anharmonic curves. All take HSE06's electron–phonon coupling with the bands within 26 meV of the edge, uncorrected for the cell's charge, and a point charge's Sommerfeld factor at HSE06's harmonic mean mass. That analysis is by our own code. There is no spin–orbit coupling, dispersion term, vibrational entropy or narrowing of the gap by vibrations.", "lab_check": {"result": "This kind missed most of the marks that were set before it was compared with measurements. Only its levels passed. The figures are HSE06's, mostly for Si, Ge and GaN, and no gate oxide or silicon nitride was checked.", "levels": "Passed in HSE06 and DD-r²SCAN, and missed in the other two. 55 of 57 were found, and missed by 0.13 eV on average (10% of the gap), and by up to 0.67. DD-r²SCAN's missed by 0.13, HISS's by 0.18 and r²SCAN's by 0.28. Differences within a host missed by 0.14 eV, which is 90% of their mean size, though those over 0.2 eV had the right sign in 93% of pairs. The only three in oxides (Ga₂O₃ and ZnO) were all about 0.4 eV too shallow (34 to 71% of their depth). HSE06's gaps of GaN and AlN are 8% too narrow, and the other hybrids' 5 to 16% too wide. Oxides' gaps may be further off.", "relaxation_energies": "Missed. 20 were too large by 0.17 eV on average (53% of the measured mean), as an offset and not a factor, and the other hybrids' were larger still. In GaN about 0.07 eV of that comes from how the measured ones are defined. Changes within a host were good to 28%, and those over 0.1 eV had the right sign in 96% of pairs. Ten phonon energies were 37% too low, largely as they leave out the ions beyond the cell.", "light": "Missed. All 16 energies were too low, by 0.45 eV on average (17%; DD-r²SCAN's missed by 12% and HISS's by 11%) and by up to 1.3 in ZnO, though changes over 0.2 eV within a host all had the right sign. Ten widths in GaN were within 11% on average, but their order was unreliable.", "cross_sections": "Missed badly. 30 of 44 got a value. The 16 that release under three times their relaxation energy were off by a median factor of 10, and by up to 10⁵. The other 14 were off by a median factor of about 6,000, and by up to 10¹⁰ or more, nearly all too low, as were all 7 at attractive centres.", "barriers": "Missed. The cross-sections' own had a value for only 11, which missed by 0.02 eV on average, or as much as their size. Of the 16 classical barriers on the curves, 8 were under 0.1 eV, and the rest were 0.12 to 2.3 eV. So a high barrier or a small cross-section here doesn't show that the real capture is slow."}, "known_error": "A random sample, of 69 levels of 25 defects, was repeated in HSE06 in a cell about twice as large, at one k-point. In gaps over 2 eV the levels moved by 0.3% of the gap on average, the relaxation energies by 1.5% of their mean and the barriers by 5% of theirs. In narrower gaps those were 1.3%, 7% and 27%, the last mostly in a few cases. Cross-sections typically moved under twofold, but at worst by over 10⁵ (in Ge). By the later, fuller set of those repeats, about one in nine distances between the minima, and one in seven Huang–Rhys factors, moved by 10% or more. Searching 26 crossings in all coordinates changed their barriers by about 20% of their mean, and lowered 5 by over 0.1 eV. In a small cell, VASP's HSE06 repeated 172 sums of the two relaxation energies to 0.3% of their mean in the wider gaps, and to 0.5% in the narrower. In one more it ended in another electronic state, and was 55% higher. A barrier that rests on an extended curve is rough. Searching 61 defects again, with three times the random moves, found a lower state at 7 of their 183 stable charges (4%).", "definitions": "Q is the mass-weighted distance along the straight line from the higher charge's minimum (x = 0) to the lower's (x = 1). A charge's relaxation energy is its energy at the other's structure above its own minimum. Its phonon energy is from the cell's curvature along Q about that minimum, and its Huang–Rhys factor counts the phonons in its relaxation. A barrier on the curves is the least classical energy at which the two states meet, with the carrier at its band's edge. Tunnelling or a crossing off the line can make a real activation energy far lower, and a repulsive centre's field adds to it. Marcus's is (released − λ)²/4λ, for the mean relaxation energy λ, where the two are within twofold. A capture is inverted if it releases more than the final charge's relaxation energy. Light's energies are vertical ones, between the level and that band's edge. They're given where they lie in the gap and both charges keep the carrier on the defect, and don't show that it glows. A width is at half height, for a Gaussian. It takes one vibration along the line for all those in the cell, and so is narrower than they would give wherever soft and stiff ones both take part. A cross-section is for direct capture by many phonons alone, into one final structure, and is the coefficient over √(3kT/m), with the density-of-states mass. It leaves out capture through excited or hydrogen-like states, other vibrations, Auger capture and light, so a real one can be far larger. The carrier is taken to be in its band, though many oxides trap holes by themselves. A host's atom between the sites, with an empty site beside it, has sometimes just swung aside by about 1 Å, with its bonds whole. A small v is a vacancy.", "notes_with_values_in_HSE06_unless_they_name_another_method": ["Some of these results are doubtful; see the notes after them."], "band_gap_eV": {"HSE06": 3.14, "DD-r²SCAN": 3.5, "HISS": 3.68, "r²SCAN": 2.61}, "level_above_valence_band_eV": {"HSE06": 1.33, "DD-r²SCAN": 1.54, "HISS": 1.77, "r²SCAN": 0.93}, "distance_between_the_minima_u½Å": {"HSE06": 0.87, "DD-r²SCAN": 0.89, "HISS": 0.93, "r²SCAN": 0.76}, "longest_move_of_an_atom_Å": {"HSE06": 0.12, "DD-r²SCAN": 0.12, "HISS": 0.12, "r²SCAN": 0.09}, "part_of_each_relaxation_energy_from_ions_beyond_the_cell_eV": 0.09, "states": [{"charge": 1, "net_spin_μB": 1, "structure_in_HSE06": "One S lies 0.30 Å from a 4-fold site of C, with 3 Si at 2.19 to 2.20 Å. A 4-fold site of Si is empty, 1.59 Å from the S."}, {"charge": 0, "net_spin_μB": 2, "structure_in_HSE06": "One S lies on a 4-fold site of C, with 3 Si at 2.16 to 2.18 Å. A 4-fold site of Si is empty, 1.62 Å from the S."}], "electron_capture": {"reaction": "S_C–v_Si(+1) + e⁻ → S_C–v_Si(0)", "centre": "attractive", "energy_released_eV": {"HSE06": 1.81, "DD-r²SCAN": 1.97, "HISS": 1.91, "r²SCAN": 1.68}}, "hole_capture": {"reaction": "S_C–v_Si(0) + h⁺ → S_C–v_Si(+1)", "centre": "neutral", "energy_released_eV": {"HSE06": 1.33, "DD-r²SCAN": 1.54, "HISS": 1.77, "r²SCAN": 0.93}}, "agreement_between_methods": {"the_level_lies": {"in the gap's lower half": "HSE06, DD-r²SCAN, HISS and r²SCAN"}}, "atoms_in_HSE06": {"bonds_and_near_distances_that_change_most_Å_from_+1_to_0": ["C2–C3 3.466 → 3.346", "C1–C3 3.457 → 3.349", "C3–S1 3.052 → 2.997", "Si4–C3 1.849 → 1.805", "Si5–C3 1.844 → 1.804", "Si6–C3 1.845 → 1.811", "Si3–S1 2.197 → 2.164", "Si6–C4 1.890 → 1.912", "C5–Si5 1.880 → 1.901"], "shortest_distances_between_a_vacancy's_neighbours_Å": ["C–S 3.05 → 3.00 (3.09 in the perfect crystal)", "C–S 3.03 → 3.03 (3.08 in the perfect crystal)", "C–S 3.03 → 3.03 (3.08 in the perfect crystal)", "C–C 3.46 → 3.35 (3.09 in the perfect crystal)", "C–C 3.47 → 3.35 (3.09 in the perfect crystal)", "C–C 3.45 → 3.44 (3.08 in the perfect crystal)"], "columns": "atom | place at x = 0, in Å from the defect's middle | move to x = 1, in Å | moments at x = 0 and 1, in μB | Bader charges likewise", "nearest_atoms": ["S1 | -0.65 0.37 -0.28 | -0.02 0.01 -0.03 | 0.04 0.05 | -1.48 -1.50", "C1 | 0.64 -2.36 -0.43 | 0.00 0.01 0.01 | -0.56 0.54 | -2.24 -2.29", "C2 | 2.37 0.63 -0.44 | -0.01 -0.01 0.01 | 0.57 0.54 | -2.24 -2.29", "C3 | 0.64 -0.37 2.39 | 0.01 0.00 -0.12 | 0.58 0.14 | -2.24 -2.65", "Si1 | -0.88 2.46 0.34 | 0.00 -0.01 0.00 | -0.01 0.01 | 2.83 2.83", "Si2 | -2.57 -0.47 0.34 | 0.01 0.00 0.00 | 0.01 0.01 | 2.83 2.83", "Si3 | -0.88 0.51 -2.46 | -0.02 0.01 0.00 | 0.01 0.00 | 2.85 2.85", "Si4 | 2.20 0.53 2.79 | -0.05 -0.03 -0.02 | 0.06 0.01 | 2.88 2.87", "Si5 | 0.64 -2.17 2.80 | 0.01 0.06 -0.02 | 0.05 0.01 | 2.88 2.87", "Si6 | -0.92 0.53 2.82 | 0.07 -0.04 -0.02 | 0.05 0.02 | 2.87 2.86", "C4 | -2.46 -0.38 2.19 | 0.01 0.00 0.00 | 0.00 0.00 | -2.85 -2.85", "C5 | -0.90 -3.04 2.17 | 0.01 0.00 0.01 | 0.00 0.00 | -2.86 -2.86"]}, "host_crystal": {"primitive_cell_Å": ["3.0779 0.0000 0.0000", "-1.5390 2.6655 0.0000", "0.0000 0.0000 10.0772"], "supercell_matrix": [[0, 4, 0], [2, -1, -1], [-5, -2, 0]], "nearest_image_Å": 12.3, "means_over_directions_in_r²SCAN": {"optical_permittivity": 6.64, "static_permittivity": 10.0, "mean_longitudinal_optical_phonon_meV": 121}, "masses_of_one_band_and_valley_in_HSE06": {"electron": {"density_of_states": 0.35, "harmonic_mean": 0.34}, "hole": {"density_of_states": 1.6, "harmonic_mean": 0.68}}}, "notes_on_the_results": {"notes_with_values_in_HSE06_unless_they_name_another_method": ["In the search for starts S_C–v_Si(+1) had another spin within 0.1 eV, so its spin is undecided.", "S_C–v_Si(+1) has opposed moments, and may be a broken-symmetry stand-in for its true spin state.", "In the search for starts S_C–v_Si(0) had another spin within 0.1 eV, so its spin is undecided.", "In HSE06, DD-r²SCAN, HISS and r²SCAN the carrier couldn't be followed, since in HSE06 another atom's moment also reverses between the two states, so there are no curves."]}, "run_times": ["HSE06 relaxation and search for lower electronic states in our DFT code, 3 runs (159 atoms): 27 to 40 s each on one H100.", "HSE06 in our DFT code: both charges' relaxations, the points of both curves, and the searches for lower electronic states (159 atoms): 199 s on one H100.", "HSE06 relaxation of the perfect supercell, and band edges in the primitive cell, in our DFT code (160 atoms): 12 s on one H200.", "HSE06 electron–phonon couplings with the band edges in our DFT code (159 atoms): 63 s on one H100.", "DD-r²SCAN in our DFT code: both charges' relaxations, the points of both curves, and the searches for lower electronic states (159 atoms): 273 s on one H100.", "DD-r²SCAN relaxation of the perfect supercell, and band edges in the primitive cell, in our DFT code (160 atoms): 15 s on one H100.", "HISS in our DFT code: both charges' relaxations, the points of both curves, and the searches for lower electronic states (159 atoms): 275 s on one H100.", "HISS relaxation of the perfect supercell, and band edges in the primitive cell, in our DFT code (160 atoms): 33 s on one H200.", "r²SCAN in our DFT code: both charges' relaxations, the points of both curves, and the searches for lower electronic states (159 atoms): 1,138 s on 32 vCPUs (AMD EPYC 9755).", "r²SCAN relaxation of the perfect supercell, and band edges in the primitive cell, in our DFT code (160 atoms): 17 s on 32 vCPUs (AMD EPYC)."]}